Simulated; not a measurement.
{"formula": "Na4CdU3N8", "space_group": "R-3m", "property": "point defect", "of": {"defect": "U vacancy"}, "method": {"name": "DD-RSH-CAM supercell at one k-point, with the atoms held where r²SCAN left them after a search in PBEsol, and corrected for its size", "program": "VASP 6.6.1, with our DFT code for the band gap and the permittivities, and pydefect 0.10.1 for the correction"}, "notes": ["Charges from +4 to −6 were calculated, in a supercell of 64 atoms whose images lie 9.7 Å apart. There, at one mean-value k-point, away from Γ, VASP relaxed 83 defect structures with PBEsol, and then, with r²SCAN, the best at each charge that the defect held. A relaxation stops, often at its first step in the second functional, once it is predicted to gain under 4 meV more in the first or 8 meV in the second, and that gain is counted. One that runs out of steps may have up to 50 meV left. The size correction (after Kumagai and Oba) uses a static permittivity of 9 to 30 by axis.", "Only the nearest neighbours are listed, so longer bonds may be left out.", "The remaining notes are on the crystal's structure and ground state.", "One of its competing phases is an azide, and r²SCAN makes azides too stable beside N₂. So an azide can seem stable though the real one would release energy by giving off N₂.", "In our tests against measurement, r²SCAN bound U₂N₃ too strongly, by 0.12 to 0.15 eV per atom, though it had UN's formation energy right.", "With spin–orbit coupling a gap in r²SCAN is usually too narrow, so it needn't be nearer the real one than the gap without."], "caution": "Some of these results are doubtful; see the notes after them.", "values": {"host_band_gap_eV": 2.78, "stable_charges": null, "transition_levels": [{"charges": "+2/0", "above_valence_band_eV": null, "below_conduction_band_eV": null}, {"charges": "0/-6", "above_valence_band_eV": null, "below_conduction_band_eV": null}]}, "structure": {"cell": {"a": 6.901, "c": 16.82}, "sites": [["Na", "3a", 0, 0, 0], ["Na", "9e", 0.5, 0, 0], ["Cd", "3b", 0, 0, 0.5], ["U", "9d", 0.5, 0, 0.5], ["N", "6c", 0, 0, 0.23], ["N", "18h", 0.1482, 0.8518, 0.1037]], "relaxed_in": "r²SCAN", "starting_structure": "a calculated one from the Alexandria database"}, "ground_state": {"method": "r²SCAN", "program": "our DFT code", "energy_above_hull_meV_per_atom": 27, "magnetic_order": "none"}, "notes_on_the_results": {"notes": ["VASP then ran DD-RSH-CAM on ten of the defect's structures and on the perfect cell, with the atoms held. Those are the states that were stable in r²SCAN or might become so, and the hybrid hasn't tested any other charge. The valence-band top is the perfect cell's highest level, moved by r²SCAN's step from its k-point to the true top, and the gap of 2.8 eV is DD-RSH-CAM's by our DFT code. These values leave out spin–orbit coupling, which narrows the ground state's gap by 0.21 eV. DD-RSH-CAM's share of exact exchange falls from 100% at short range to 14% at long range, which is the inverse of the crystal's electronic permittivity, and is half way between at 0.4 Å. Where a band edge is made of f levels, DD-RSH-CAM's gap can be far too wide. In our tests of CeO₂ and ThO₂, whose f shells are empty, it is 5.0 and 7.3 eV, where HSE06 gives 3.6 and 6.1.", "As the Fermi level rises through the gap, the defect's charge seems to go from +2 to 0, then −6. (+2/0) isn't settled, and came out 1.19 eV above the valence-band top and 1.59 eV below the conduction-band bottom. It takes more than one electron at once (negative U), and there the charge +1 lies 0.90 eV higher. (0/−6) isn't settled: at a charge of −5, the search for a trapped hole found only one that has at most a quarter of its orbital on any one atom, and whose depth this method can't give. Whatever that state's energy, the charges −4 and −6 cross 1.69 eV above the valence-band top and 1.09 eV below the conduction-band bottom. The charge of 0 may not be stable at all, since the state at a charge of −5 may lie lower.", "Counting from the valence-band top, the study from r²SCAN's energies, in HSE06's gap of 2.3 eV, has (+2/0) at 1.04 eV; (0/−2) at 1.61 eV; (−2/−6) unsettled at 1.78 eV. That puts (+2/0) 1.24 eV and (0/−2) 0.66 eV below HSE06's conduction-band bottom. Not all of that study's levels are settled.", "At a charge of −6, its 6 nearest N (at first 2.17 to 2.26 Å away) move about 0.4 Å outwards. At a charge of 0, one N atom nearby moves 3.1 Å, into the empty site, and then has 1 N at 1.14 Å. At a charge of +2, one N atom nearby moves 3.3 Å, into the empty site, and then has 2 N at 1.18 Å.", "At a charge of −3, DD-RSH-CAM leaves a force of 1.9 eV/Å, net of any in the perfect cell, on an atom of a localised state that misses being stable by 0.29 eV, so that state might gain up to some tenths of an eV by relaxing.", "At a charge of −4 or above, the vacancy's holes can bond the anions around it in many ways. So further starting structures brought those anions together, or moved one towards the empty site. The most promising new structures, if any, were also relaxed in r²SCAN, and count where it finds them clearly lower. A still lower one isn't ruled out. Much of the conduction-band bottom lies on U, whose 5f levels r²SCAN misplaces, so the defect's levels are less sure than usual. At a charge of −6 the correction for the cell's size is 5.6 eV. It takes the charge as a point, and hasn't been tested here at so high a charge, so what rests on that state is less sure than usual.", "These further numbers aren't settled. By DD-RSH-CAM's own states, at +4, +3, +2, +1, 0, −1, −2, −3, −4 and −6, (0/−6) lies 0.53 eV below the conduction-band bottom.", "The study in r²SCAN has these doubts, which the hybrid hasn't tested. With the Fermi level at the conduction-band bottom, Cd on U's site and a distant vacancy of Cd together cost 1.6 eV less, so there this vacancy may turn into such a pair.", "The remaining notes are on the crystal's structure and ground state.", "At its size, the gap in r²SCAN is typically 20 to 40% too narrow, by our tests, and can be under half the real one."], "on_the_method": {"known_error": "This sort of defect wasn't checked systematically, but donors' levels deeper than 0.1 eV were 0.4 eV from measured ones on average, and anion vacancies' 0.2 eV."}}, "run_times": {"this_property": ["Our DFT code, r²SCAN DFPT permittivity and Born charges with their ground state (16 atoms, 98 k-points, 256-point k-mesh for the field's response in a reduced basis): 5.0 min on 16 vCPUs (Intel Xeon).", "Our DFT code, RPA@r²SCAN dielectric matrix at one q-point with its ground state (16 atoms, 4 k-points, 965 empty bands, 150 eV screening cutoff): 26 s on 16 vCPUs (Intel Xeon).", "Our DFT code, DD-RSH-CAM single point (16 atoms, 4×4×4 k-mesh): 60 s on 16 vCPUs (Intel Xeon).", "Our DFT code, r²SCAN single point (16 atoms, 50 k-points): 9 s on 4 vCPUs (Intel Xeon).", "Our DFT code, HSE06 single point (16 atoms, 4×4×4 k-mesh): 36 s on 16 vCPUs (Intel Xeon).", "Our DFT code, r²SCAN single point with band energies (16 atoms, 108 k-points, bands at 4 k-points): 18 s on 4 vCPUs (Intel Xeon).", "Our DFT code, r²SCAN DFPT Γ-point phonons, permittivity and Born charges with their ground state (16 atoms, 98 k-points, 256-point k-mesh for the field's response in a reduced basis): 19 min on 16 vCPUs (Intel Xeon).", "pydefect, finite-size charge corrections, 106 runs: 2 to 8 s each on 4 vCPUs, summing to 4.8 min.", "Its runs, timed or not, include those on the perfect crystal, and the semilocal search for the defect's structures."]}}